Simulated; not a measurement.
{"film": "amorphous Na₂Si₂O₅", "guest": "Zr", "method": "Plane-wave PAW DFT in our DFT code, at Γ, in fixed periodic cells with one added atom of the guest. Many starts were proposed by a learned potential, and r²SCAN found every structure here, with a cutoff of 330 eV, coarse grids and a held total spin. Energies are single points at those structures, with a free spin and the program's search for lower electronic states, in r²SCAN, r²SCAN+rVV10 and PBEsol at 570 eV, and in HSE06 and DD-PBE0 at 510 eV. (The cutoffs are smooth, and the program's warnings quote their upper ends, 10% higher.) Another method may prefer another site, spin or path than r²SCAN's. DD-PBE0 is PBE0 with 1/ε∞ of exact exchange, here 0.44. A full shell with a wide gap was tested for a magnetic state only in r²SCAN. There is no spin–orbit coupling, and no thermal or zero-point term. A cell's highest filled and lowest empty Kohn–Sham levels are given where they lie at the guest, shifted for its images, which can put them outside the gap.", "cells": "The film is modelled by 6 periodic cells, with no surface, which were chosen from 8 for a low energy, a wide gap and few dangling bonds. First the learned potential PET-MAD-S 1.6 quenched them from the melt at a median rate of about 70 K/ps, with springs to keep hot anions from pairing. r²SCAN, in an earlier build of our DFT code, then aged each by keeping whichever of over 100 local disturbances lowered it, and r²SCAN+rVV10 relaxed it to zero stress. This record uses 2 of them.", "check_against_measurements": "We found no measured energy of solution or charge level to check these against. Ten ions' bonds in silica, two silicate glasses and As₂Se₃ were a mean of 3.7% from those in X-ray absorption, and mostly too long, which missed our mark of 3%. The measured ions have compensating charges nearby, which these lack, and six are in a glass of another composition.", "known_errors": "Cells scatter by a median 0.14 eV, and in 10 trials another seed's first search moved the stablest energy by a mean of 0.15 eV (each about 6% of a typical one), and at worst by 0.65 eV. In cells four times as large, 9 energies at charge +1 moved by a mean of 0.02 eV (about 1%), 16 at +2 by 0.10 eV (2%), and 10 at higher charges by 0.25 eV (5%), and at worst by 0.53 eV. About a tenth of charged sites have a potential that is centred away from the guest, and can be further off. VASP's r²SCAN, at the same structures, differed from 21 energies of solution by a mean of 0.04 eV (1.5%). A search twice as hard found a site over 0.1 eV lower for 16 of 81 charges, and ended that much higher for 3. Real films have rarer and deeper sites, and other defects, than a few small cells do, and their density may differ.", "film_alone": {"atoms_in_a_cell": {"Na": 24, "O": 60, "Si": 24}, "density_g_per_cm3": 2.49, "r²SCAN_permittivity_at_Γ_as_a_median_of_three_cells": {"static": 5.92, "optical": 2.27}, "gap_at_Γ_eV": {"r²SCAN": 4.28, "r²SCAN+rVV10": 4.16, "PBEsol": 3.69, "HSE06": 5.36, "DD-PBE0": 8.0}}, "definitions": "An energy of solution is that of moving one atom from its own crystal (hcp Zr, relaxed in each semilocal method on a dense mesh), or from the vacuum, to the lowest site found in a cell. Any electrons go to or from the middle of that method's gap. A real contact sets another Fermi level, and each eV higher adds the charge × 1 eV, so a negative energy needn't mean that the metal dissolves. A charge is the whole cell's, and needn't be the guest's oxidation state. Its images are corrected by Kumagai and Oba's scheme. Charges from 0 to +3 were tried. A learned potential relaxed over 100 starts in a cell, in its voids and its bonds, and at each charge r²SCAN relaxed the lowest few and some others. The guest replaces no atom, so a slow reaction with the film could end lower. A charge has values only if r²SCAN leaves no loose electron, hole or spin in the film in at least half of the cells, though the film's own bonds may take up or give a pair of electrons. A level under 0 or over the gap lies in a band. Two of the film's atoms count as bonded up to 0.33 Å over their covalent radii's sum, unless both are Si, Ge, B or P and they share two or more N, O or C neighbours. A bond is listed as broken or made only if their distance also changes by over 0.5 Å, and a metal's contacts with metals, Si or Ge aren't listed.", "references'_moments_μB": {"the_free_atom": 4.0}, "methods_agree_on": {"the_sign_from_its_crystal": true, "the_sign_from_the_free_atom": true}, "doubts": ["The cells are too small for a higher charge, which may be stabler.", "Some of these results are doubtful; see the notes after them."], "notes_on_the_results": {"doubts": ["At charge 0 in cell 2, in r²SCAN, r²SCAN+rVV10 and PBEsol, an electron lies in the film, away from the guest.", "At charge +2 in cell 1, in r²SCAN, r²SCAN+rVV10, PBEsol, HSE06 and DD-PBE0, an electron lies in the film, away from the guest.", "At charge +2 in cell 1, the program questions the state or energy in HSE06 and DD-PBE0 (gap_may_close).", "At charge +2, the cells' sites rank quite differently in DD-PBE0 than in r²SCAN, so the mean there is probably too high, and its levels unsure.", "At charge +3 in cell 1, in r²SCAN, r²SCAN+rVV10, PBEsol, HSE06 and DD-PBE0, an electron lies in the film, away from the guest.", "At charge +3 in cell 1, the program questions the state or energy in HSE06 and DD-PBE0 (gap_may_close)."]}, "run_times": ["the guest's starting places, by geometry alone, 2 runs: 7 to 10 s each on 4 vCPUs (AMD EPYC 9755).", "relaxations with a learned potential, and not DFT, 16 runs (109 atoms): 4 to 46 s each on one shared H100.", "relaxations at each charge, in r²SCAN at the searches' cutoff, in our DFT code, 2 runs (109 atoms): 139 to 166 s each on one H100.", "single points in r²SCAN, then r²SCAN+rVV10, then PBEsol, with the search for lower states, in our DFT code, 10 runs (108 to 109 atoms): 43 to 282 s each on 8 vCPUs (AMD EPYC, AMD EPYC 9755).", "single points in HSE06, then DD-PBE0, with the search for lower states, in our DFT code, 2 runs (108 atoms): 13 to 14 s each on one H200.", "relaxations at each charge, in r²SCAN at the searches' cutoff, in our DFT code, 2 runs (109 atoms): 407 to 650 s each on 4 vCPUs (AMD EPYC 9755).", "relaxations of the film with the guest taken out, in r²SCAN at the searches' cutoff, in our DFT code, 2 runs (108 atoms): 526 to 859 s each on 4 vCPUs (AMD EPYC 9755).", "single points in r²SCAN, with the search for lower states, in our DFT code, 2 runs (108 atoms): 179 to 240 s each on 8 vCPUs (AMD EPYC 9755).", "single points in HSE06, then DD-PBE0, with the search for lower states, in our DFT code, 8 runs (109 atoms): 24 to 41 s each on one H100.", "the free atom in r²SCAN, in our DFT code (1 atoms): 1,480 s on 8 vCPUs (AMD EPYC 9755).", "the free atom in r²SCAN+rVV10, in our DFT code (1 atoms): 1,393 s on 8 vCPUs (AMD EPYC 9755).", "the free atom in PBEsol, in our DFT code (1 atoms): 1,204 s on 8 vCPUs (AMD EPYC 9755).", "the free atom in HSE06, in our DFT code (1 atoms): 2,988 s on 8 vCPUs (AMD EPYC 9755).", "the free atom in DD-PBE0, in our DFT code (1 atoms): 1,963 s on 8 vCPUs (AMD EPYC 9755).", "the guest's own crystal, relaxed in r²SCAN, in our DFT code (2 atoms): 22 s on 8 vCPUs (AMD EPYC 9755).", "the guest's own crystal, relaxed in r²SCAN+rVV10, in our DFT code (2 atoms): 23 s on 8 vCPUs (AMD EPYC 9755).", "the guest's own crystal, relaxed in PBEsol, in our DFT code (2 atoms): 19 s on 8 vCPUs (AMD EPYC 9755)."]}